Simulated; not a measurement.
{"formula": "LaNi2B2C", "space_group": "I4/mmm", "property": "electric field gradients and quadrupole couplings", "method": {"name": "r²SCAN", "program": "our DFT code", "known_error": "In our tests on 74 crystals, 83 quadrupole couplings of various elements lay typically 10% from the measured ones, and within 25% four times in five, though small ones can be far off."}, "notes": ["The gradients are for atoms at rest. Vzz is the tensor's principal value of largest size. A coupling is the size of eQVzz/h, for the isotope's tabulated quadrupole moment Q (Stone, IAEA, INDC(NDS)-0833, 2021).", "The gradient at Ni is less sure than the known error says. In our repeats of gradients over 0.3 × 10²¹ V/m² that passed our other checks, our DFT code's and VASP's sizes differed by over a quarter at 17 of 48 sites of Ni and 12 of 44 of Ir, against 4% of all others."], "caution": "Some of these results are doubtful; see the notes after them.", "structure": {"cell": {"a": 3.779, "c": 9.776}, "sites": [["La", "2a", 0, 0, 0], ["Ni", "4d", 0, 0.5, 0.25], ["B", "4e", 0, 0, 0.3475], ["C", "2b", 0, 0, 0.5]], "relaxed_in": "r²SCAN", "starting_structure": "a calculated one from the Materials Project"}, "values": {"sites": {"La": {"Vzz_1e21_V_per_m2": 11.4, "asymmetry": 0.0, "isotope": "139La", "quadrupole_coupling_size_MHz": 56.8, "highest_NQR_line_MHz": 12.2}, "Ni": {"Vzz_1e21_V_per_m2": 3.6, "asymmetry": 0.0, "isotope": "61Ni", "quadrupole_coupling_size_MHz": 14.1, "highest_NQR_line_MHz": 7.04}, "B": {"Vzz_1e21_V_per_m2": -1.29, "asymmetry": 0.0, "Vzz_axis": "along c (towards a neighbouring C)", "isotope": "11B", "quadrupole_coupling_size_MHz": 1.27, "highest_NQR_line_MHz": 0.634}, "C": {"Vzz_1e21_V_per_m2": -2.15, "asymmetry": 0.0}}}, "ground_state": {"method": "r²SCAN", "program": "our DFT code", "energy_above_hull_meV_per_atom": 3, "magnetic_order": "none"}, "notes_on_the_results": {"notes": ["By Löwdin's projections, B's p orbital along the axis of Vzz holds 0.95 electrons, and the two across it 0.86 each on average. These counts move charge from anions to cations, so they compare only between sites with like neighbours, and to about 0.03 electron. So small an imbalance says little about the gradient.", "At La, Ni and C, a coarser mesh of k-points may change the gradient by up to a quarter, or by 0.04 × 10²¹ V/m² where it is small."]}, "run_times": {"this_property": ["Our DFT code, r²SCAN single point with electric field gradients (6 atoms, 5,400 k-points): 7 s on 16 vCPUs (AMD EPYC).", "Our DFT code, r²SCAN single point with electric field gradients (6 atoms, 3,087 k-points): 20 s on 4 vCPUs (AMD EPYC).", "Our DFT code, r²SCAN single point (6 atoms, 1,600 k-points): 17 s on 4 vCPUs (AMD EPYC).", "Together these used 4.3 vCPU-minutes."]}}